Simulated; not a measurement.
{"formula": "SnNb2O6", "space_group": "C2/c", "property": "point defect", "of": {"defect": "interstitial O"}, "method": {"name": "HSE06 supercell at one k-point, with the atoms held where r²SCAN left them after a search in PBEsol, and corrected for its size", "program": "VASP 6.6.1, with our DFT code for the band gap and the permittivities, and pydefect 0.10.1 for the correction", "known_error": "This sort of defect wasn't checked systematically, but donors' levels deeper than 0.1 eV were 0.3 eV from measured ones on average, and anion vacancies' 0.5 eV."}, "notes": ["VASP then ran HSE06 on three of the defect's structures and on the perfect cell, with the atoms held. Those are the states that were stable in r²SCAN or might become so, and the hybrid hasn't tested any other charge. The valence-band top is the perfect cell's highest level, moved by r²SCAN's step from its k-point to the true top, and the gap of 2.5 eV is HSE06's by our DFT code. These values leave out spin–orbit coupling, which hardly changes the ground state's gap.", "Only its likeliest places were calculated, so a lower one may have been missed. Only the nearest neighbours are listed, so longer bonds may be left out.", "In such a compound of Nb, HSE06's gap may be too wide as well as too narrow, and the levels' depths err with it.", "The remaining notes are on the crystal's structure and ground state.", "The gap in r²SCAN is typically 20 to 30% too narrow, by our tests."], "caution": "Some of these results are doubtful; see the notes after them.", "values": {"host_band_gap_eV": 2.5, "stable_charges": [0, -2], "further_charges_may_be_stable": true, "transition_levels": [{"charges": "0/-2", "above_valence_band_eV": 1.58, "below_conduction_band_eV": 0.92}]}, "structure": {"cell": {"a": 17.168, "b": 4.892, "c": 5.586, "beta": 91.4}, "sites": [["Sn", "4e", 0, 0.2273, 0.25], ["Nb", "8f", 0.1699, 0.2407, 0.6749], ["O", "8f", 0.0729, 0.0804, 0.5931], ["O", "8f", 0.1435, 0.4605, 0.9267], ["O", "8f", 0.2192, 0.0607, 0.3508]], "relaxed_in": "r²SCAN", "starting_structure": "a measured one from the Crystallography Open Database"}, "ground_state": {"method": "r²SCAN", "program": "our DFT code", "energy_above_hull_meV_per_atom": 0, "magnetic_order": "none"}, "notes_on_the_results": {"notes": ["Charges from 0 to −2 were calculated, in a supercell of 72 atoms whose images lie 10.4 Å apart. There, at one mean-value k-point, away from Γ, VASP relaxed nine defect structures with PBEsol, and then, with r²SCAN, the best at each charge that the defect held. A relaxation stops, often at its first step in the second functional, once it is predicted to gain under 4 meV more in the first or 8 meV in the second, and that gain is counted. One that runs out of steps may have up to 50 meV left. The size correction (after Kumagai and Oba) uses a static permittivity of 20 to over 200 by axis.", "As the Fermi level rises through the gap, the defect's charge goes from 0 to −2. (0/−2) lies 1.58 eV above the valence-band top and 0.92 eV below the conduction-band bottom. It takes more than one electron at once (negative U), and there the charge −1 lies 1.07 eV higher. No positive state was found to be stable in the gap.", "Counting from the valence-band top, the study from r²SCAN's energies, in the same gap, has (0/−2) at 1.53 eV.", "At a charge of −2, it has 1 Nb at 1.95 Å, 1 Sn at 2.13 Å and 2 O at 2.29 to 2.37 Å, and one O atom has moved 1.1 Å away from it. At a charge of 0, it has 2 Sn at 1.90 to 2.20 Å.", "No run was made at a positive charge, since the search stops where PBEsol shows no level of the defect's own for more holes, so such a state isn't ruled out. Not every starting structure settled in the search for a distortion that traps a hole at a charge of −2, so a lower state at a charge of −1 may have been missed."]}, "run_times": {"this_property": ["Our DFT code, r²SCAN single point (18 atoms, 36 k-points): 10 s on 4 vCPUs (Intel Xeon Platinum 8488C).", "Our DFT code, HSE06 single point with band energies (18 atoms, 36 k-points, bands at 3 k-points): 58 s on 16 vCPUs (AMD EPYC).", "Our DFT code, r²SCAN single point with band energies (18 atoms, 100 k-points, bands at 4 k-points): 18 s on 4 vCPUs (AMD EPYC 9R45).", "Our DFT code, r²SCAN DFPT Γ-point phonons, permittivity and Born charges with their ground state (18 atoms, 72 k-points, 72-point k-mesh for the density and further k-points of its own for the field's response): 53 s on 16 vCPUs (Intel Xeon).", "Our DFT code, r²SCAN DFPT Γ-point phonons with their ground state (18 atoms, 270 k-points): 3.0 min on 16 vCPUs (Intel Xeon).", "pydefect, finite-size charge corrections, 18 runs: 2 to 8 s each on 4 vCPUs, summing to 70 s.", "Its runs, timed or not, include those on the perfect crystal, and the semilocal search for the defect's structures."]}}